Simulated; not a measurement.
{"formula": "NiPtO4", "space_group": "I4_1md", "property": "magnetic ground state among collinear orders", "method": {"name": "r²SCAN+U (U = 2.4 eV on Ni)", "program": "dft", "known_error": "On oxides and halides with a U in our tests, it told rightly whether a magnet has a net moment or is an antiferromagnet in 158 of 184, missed measured ordered moments by 0.3 μB on average, and gave an order to 10 of 11 that really have none. Its competing phases and elements may have used any of our builds. Put on one zero, their energies agreed within 0.13 meV per atom in nine of ten, but about one magnetic run in fifty ended in another state."}, "notes": ["The moments are spins alone, and a site's is that within a sphere whose radius is about 0.4 of its atom's shortest bond.", "A label such as O1 counts that element's sites, in the structure's order.", "The values with spin–orbit coupling rest on a further run, with no atom moved and the spins started along c. All the others leave it out.", "The polarisation is averaged over about 0.1 eV.", "Moments that are too large can reverse the polarisation's sign, as they do in iron."], "caution": "Some of these results are doubtful; see the notes after them.", "structure": {"cell": {"a": 6.282, "c": 6.188}, "sites": [["Ni", "4a", 0, 0, 0], ["Pt", "4a", 0, 0, 0.4868], ["O", "8b", 0, 0.1923, 0.7418], ["O", "8b", 0, 0.1968, 0.243]], "relaxed_in": "r²SCAN+U (U = 2.4 eV on Ni)", "starting_structure": "a calculated one from the Alexandria database"}, "values": {"magnetic_order": "ferromagnetic", "kind_of_order_is_decided_in_this_method": true, "net_moment_μB_per_formula_unit": 2.3, "magnetisation_T": 0.44, "site_moments_μB": {"Ni": 1.33, "Pt": 0.3, "O1": 0.22, "O2": 0.03}, "spin_polarisation_at_fermi_level_percent": 7, "with_spin_orbit": {"sizes_of_spin_moments_μB": {"Ni": 1.32, "Pt": 0.26, "O": {"from": 0.01, "to": 0.19}}, "net_spin_moment_μB_per_formula_unit": 2.15}, "without_it_on_the_same_k_points": {"sizes_of_spin_moments_μB": {"Ni": 1.33, "Pt": 0.3, "O": {"from": 0.03, "to": 0.22}}, "net_spin_moment_μB_per_formula_unit": 2.3}, "list_of_orders": [{"order": "parallel spins", "energy_meV_per_magnetic_atom": 0}, {"order": "parallel spins on Ni with Pt opposed", "energy_meV_per_magnetic_atom": 7.3}, {"order": "spins opposed in 1/4 of the Ni–Ni pairs at 3.50 Å, half at 5.41 Å and 3/4 at 7.19 Å", "energy_meV_per_magnetic_atom": 43}, {"order": "spins opposed in 1/4 of the Ni–Ni pairs at 3.50 Å, half at 5.41 Å and half at 7.19 Å", "energy_meV_per_magnetic_atom": 53}, {"order": "spins opposed in all of the Ni–Ni pairs at 3.50 Å, none at 5.41 Å and all at 7.19 Å", "energy_meV_per_magnetic_atom": 188}]}, "ground_state": {"method": "r²SCAN+U", "program": "dft", "energy_above_hull_meV_per_atom": 36}, "notes_on_the_results": {"notes": ["By their coarse meshes of k-points, the list's energies can be several meV off.", "This is the lowest state found from 14 collinear starts. The list's distances and energies, per Ni, are from rougher runs with fewer k-points, on the structure relaxed from parallel spins. With the two compared states relaxed and with the full k-points, the best other state lies 38 meV per Ni higher. The list leaves out further states, from +104 up.", "The electrons with a U may settle in several states, and this is the lowest that a search found in this cell.", "The crystal comes out as a metal with its U, which suits insulators: a U favours moments, and an order of charges or orbitals that would open a gap can be missed."]}}